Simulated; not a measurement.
{"formula": "Ag2CdSiTe2Se2", "space_group": "C2", "property": "point defect", "of": {"defect": "Fe on Cd's site"}, "method": {"name": "HSE06 supercell at one k-point, with the atoms held where r²SCAN+rVV10 left them after a search in PBEsol, and corrected for its size", "program": "VASP 6.6.1, with our DFT code for the band gap and the permittivities, and pydefect 0.10.1 for the correction", "known_error": "Twelve levels of V to Ni in five semiconductors, none an oxide or halide, lay 0.2 eV too near the valence band on average and up to 0.75."}, "notes": ["Charges from +2 to −2 were calculated, in a supercell of 48 atoms whose images lie 11.4 Å apart. There, at one mean-value k-point, away from Γ, VASP relaxed 25 defect structures with PBEsol, and then, with r²SCAN+rVV10, the best at each charge that the defect held. A relaxation stops, often at its first step in the second functional, once it is predicted to gain under 4 meV more in the first or 8 meV in the second, and that gain is counted. One that runs out of steps may have up to 50 meV left. The size correction (after Kumagai and Oba) uses a static permittivity of 10.2 to 11.5 by axis.", "Where Fe has a partly filled d or f shell, its levels are less sure, since its structures and spins come from semilocal functionals, and a hybrid too can misplace such a shell.", "An electron that might trap itself beside it wasn't sought. Only the nearest neighbours are listed, so longer bonds may be left out.", "The remaining notes are on the crystal's structure and ground state.", "r²SCAN+rVV10 puts Cu's and Ag's filled d levels too high, so such a compound's gap is typically 0.6 to 1.1 eV too narrow, and can close.", "With spin–orbit coupling a gap in r²SCAN+rVV10 is usually too narrow, so it needn't be nearer the real one than the gap without."], "values": {"host_band_gap_eV": 1.33, "stable_charges": [0], "transition_levels": []}, "structure": {"cell": {"a": 13.541, "b": 6.044, "c": 6.004, "beta": 114.75}, "sites": [["Ag", "4c", 0.2487, 0, 0.2842], ["Cd", "2a", 0, 0.533, 0], ["Si", "2b", 0, 0.051, 0.5], ["Te", "4c", 0.1277, 0.8039, 0.8387], ["Se", "4c", 0.1102, 0.253, 0.3738]], "relaxed_in": "r²SCAN+rVV10", "starting_structure": "a calculated one from the Open Quantum Materials Database"}, "ground_state": {"method": "r²SCAN+rVV10", "program": "our DFT code", "energy_above_hull_meV_per_atom": 60, "magnetic_order": "none"}, "notes_on_the_results": {"notes": ["VASP then ran HSE06 on three of the defect's structures and on the perfect cell, with the atoms held. Those are the states that were stable in r²SCAN or might become so, with any other spin that lay lowest in PBEsol but that neither of the two could hold, and the hybrid hasn't tested any other charge. The valence-band top is the perfect cell's highest level, moved by r²SCAN's step from its k-point to the true top, and the gap of 1.3 eV is HSE06's by our DFT code. These values leave out spin–orbit coupling, which narrows the ground state's gap by 0.11 eV.", "The defect is neutral at every Fermi level, with no level found in the gap. No positive state was found to be stable in the gap (though the crossing (+1/0) lies only 0.35 eV inside the valence band). No negative state was found to be stable in the gap (though the crossing (0/−1) lies only 0.48 eV inside the conduction band).", "Counting from the valence-band top, the study from r²SCAN+rVV10's energies, in the same gap, has (+1/0) at 0.16 eV.", "At a charge of 0, with four unpaired electrons and 95% of the atoms' spin on one Fe, it has 2 Se at 2.48 Å and 2 Te at 2.67 Å, where Cd had 2 Se at 2.71 Å and 2 Te at 2.83 Å."]}, "run_times": {"this_property": ["Our DFT code, r²SCAN single point, 2 runs (8 atoms): 10 s (48 k-points) and 22 s (200 k-points) on 4 vCPUs.", "Our DFT code, r²SCAN single point with band energies, 3 runs (8 atoms, 96 k-points): from 16 s (bands at 17 k-points) to 44 s (bands at 180 k-points) on 4 vCPUs, summing to 96 s.", "Our DFT code, HSE06 single point with band energies (8 atoms, 75 k-points, bands at 2 k-points): 2.4 min on 16 vCPUs (AMD EPYC).", "Our DFT code, HSE06 single point (8 atoms, 75 k-points): 1.8 min on 16 vCPUs (AMD EPYC).", "Our DFT code, r²SCAN single point with band energies (8 atoms, 100 k-points, bands at 4 k-points): 16 s on 4 vCPUs (AMD EPYC).", "Our DFT code, r²SCAN DFPT Γ-point phonons, permittivity and Born charges with their ground state (8 atoms, 96 k-points, 648-point k-mesh for the density and further k-points of its own for the field's response): 3.2 min on 16 vCPUs (AMD EPYC).", "pydefect, finite-size charge corrections, 26 runs: 2 to 3 s each on 4 vCPUs, summing to 56 s.", "Its runs, timed or not, include those on the perfect crystal, and the semilocal search for the defect's structures."]}}